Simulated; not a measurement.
{"formula": "MgRuGa", "space_group": "I4mm", "property": "Bader charges", "method": {"name": "r²SCAN, with Bader's analysis of the density", "program": "our DFT code", "known_error": "In our tests on over 100 crystals, our DFT code's and VASP's mean charges of an element differed by 0.01 e in the median, and by about 0.3 e at most, in perchlorates, where our DFT code's match a calculation with all the electrons."}, "notes": ["A Bader charge is not an oxidation state: in a salt it's usually smaller, and in an alloy it also counts how the atoms share the space.", "Our own script averages the atoms' charges, and gives any maximum of the density on a bond between two like atoms of a non-metal or metalloid to those atoms.", "Electrons between the atoms, as in an electride, count as an atom's unless the density has a maximum there."], "caution": "The crystal's structure or ground state is in some doubt; see the notes after the results.", "values": {"mean_charges_e": {"Mg": 1.58, "Ru": -1.45, "Ga": -0.13}, "mean_basin_volumes_Å3": {"Mg": 5.6, "Ru": 23.7, "Ga": 16.7}}, "structure": {"cell": {"a": 3.191, "c": 9.027}, "sites": [["Mg", "2a", 0, 0, 0], ["Ru", "2a", 0, 0, 0.324], ["Ga", "2a", 0, 0, 0.6982]], "relaxed_in": "r²SCAN", "starting_structure": "a calculated one from the Alexandria database"}, "ground_state": {"method": "r²SCAN", "program": "our DFT code", "energy_above_hull_meV_per_atom": 37, "magnetic_order": "none"}, "notes_on_the_results": {"notes": ["The remaining notes are on the crystal's structure and ground state.", "Another structure of this formula, one from OQMD in space group Cmcm, lies 7 meV per atom below the crystal."]}, "run_times": {"this_property": ["Our DFT code, r²SCAN single point with Bader charges (3 atoms, 4,608 k-points): 24 s on 4 vCPUs (Intel Xeon)."]}}